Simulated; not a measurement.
{"formula": "ScAg3", "space_group": "Pmmn", "property": "Bader charges", "method": {"name": "r²SCAN, with Bader's analysis of the density", "program": "our DFT code", "known_error": "In our tests on over 100 crystals, our DFT code's and VASP's mean charges of an element differed by 0.01 e in the median, and by about 0.3 e at most, in perchlorates, where our DFT code's match a calculation with all the electrons."}, "notes": ["A Bader charge is not an oxidation state: in a salt it's usually smaller, and in an alloy it also counts how the atoms share the space.", "Our own script averages the atoms' charges, and gives any maximum of the density on a bond between two like atoms of a non-metal or metalloid to those atoms.", "Electrons between the atoms, as in an electride, count as an atom's unless the density has a maximum there."], "caution": "The crystal's structure or ground state is in some doubt; see the notes after the results.", "structure": {"origin_choice": 2, "cell": {"a": 4.853, "b": 5.895, "c": 5.057}, "sites": [["Sc", "2a", 0.25, 0.25, 0.1532], ["Ag", "2b", 0.25, 0.75, 0.1677], ["Ag", "4e", 0.25, 0.5028, 0.6611]], "relaxed_in": "r²SCAN", "starting_structure": "a calculated one from the Open Quantum Materials Database"}, "values": {"mean_charges_e": {"Sc": 1.61, "Ag": -0.54}, "mean_basin_volumes_Å3": {"Sc": 11.3, "Ag": 20.3}}, "ground_state": {"method": "r²SCAN", "program": "our DFT code", "energy_above_hull_meV_per_atom": 18, "magnetic_order": "none"}, "notes_on_the_results": {"notes": ["The remaining notes are on the crystal's structure and ground state.", "Learned potentials relaxed some other structures of this formula and put them higher, and DFT didn't calculate them, so one may still be lower."]}, "run_times": {"this_property": ["Our DFT code, r²SCAN single point with Bader charges (8 atoms, 588 k-points): 28 s on 4 vCPUs (AMD EPYC)."]}}